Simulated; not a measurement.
{"formula": "Ag2GaGeSe4", "space_group": "I-4", "property": "Bader charges", "method": {"name": "r²SCAN+rVV10, with Bader's analysis of the density", "program": "our DFT code", "known_error": "In our tests on over 100 crystals, our DFT code's and VASP's mean charges of an element differed by 0.01 e in the median, and by about 0.3 e at most, in perchlorates, where our DFT code's match a calculation with all the electrons."}, "notes": ["A Bader charge is not an oxidation state: in a salt it's usually smaller, and in an alloy it also counts how the atoms share the space.", "Our own script averages the atoms' charges, and gives any maximum of the density on a bond between two like atoms of a non-metal or metalloid to those atoms.", "Electrons between the atoms, as in an electride, count as an atom's unless the density has a maximum there."], "structure": {"cell": {"a": 6.006, "c": 11.336}, "sites": [["Ag", "2a", 0, 0, 0], ["Ag", "2c", 0, 0.5, 0.25], ["Ga", "2b", 0, 0, 0.5], ["Ge", "2d", 0, 0.5, 0.75], ["Se", "8g", 0.2286, 0.2404, 0.6217]], "relaxed_in": "r²SCAN+rVV10", "starting_structure": "a calculated one from the Alexandria database"}, "values": {"mean_charges_e": {"Ag": 0.33, "Ga": 1.06, "Ge": 0.82, "Se": -0.63}, "mean_basin_volumes_Å3": {"Ag": 23.6, "Ga": 15.1, "Ge": 19.7, "Se": 30.6}}, "ground_state": {"method": "r²SCAN+rVV10", "program": "our DFT code", "energy_above_hull_meV_per_atom": 104, "magnetic_order": "none"}, "run_times": {"this_property": ["Our DFT code, r²SCAN+rVV10 single point with Bader charges (8 atoms, 432 k-points): 53 s on 4 vCPUs (AMD EPYC)."]}}